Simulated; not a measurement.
{"step": "MoO2Cl2* → MoOCl2* + O*", "covered_by": "B*, 26 in the cell, or 23.2 a nm²", "face": "Mo(110)", "about": "Part of a network of reactions for the thermal atomic layer deposition of Mo on itself. The slab was cut from the crystal at rev-vdW-DF2's lattice (a = 3.149 Å), and is 6.7 Å thick, with its lowest 50% of atoms held. In rev-vdW-DF2's tests of this slab with Cl, CO and an adatom, a finer k-mesh than the energies' moved an energy of adsorption by up to 0.03 eV (1.5%), a wider cell (where the site was the same) by 0.02 eV (0.8%), and more held layers by 0.02 eV (0.9%), where the percentages are of those energies' mean size. ", "method": "Plane-wave PAW DFT in our DFT code. rev-vdW-DF2 made the structures and vibrations, from starts that learned potentials proposed, and r²SCAN+rVV10, optB88-vdW and RPBE are single points on those structures. optB88-vdW is close kin to rev-vdW-DF2, so their agreement shows little. RPBE has no dispersion, so it binds large fragments too weakly, to the slab and to each other. A star marks what is adsorbed. Energies are electronic, with no zero-point energy unless they say so. PET-MAD ran with D3 dispersion. The slab is Mo64, with its lowest 32 atoms held, in a cell of 1.12 nm² by 25 Å, with a dipole correction. Its k-mesh is 2×2 shifted for structures and 3×3 for energies, which are extrapolated from a Gaussian smearing of 0.2 eV. Each energy had a search for lower electronic states. rev-vdW-DF2's also tested for a magnet, and the other methods have spin only where it found one. In a bond or a structure the slab's atoms are marked (s) and the layer's (l), and z is from the slab's highest atom under the layer alone. Atoms count as bonded within 1.22 times the sum of their covalent radii plus 0.1 Å, and hollows of different stacking aren't told apart. Wavenumbers are with the slab held still, so by the reduced mass the stretch of a bond to one of its atoms is too low, by up to about half where that atom is much the lighter. The layer is held still too, so the stretch of a heavy atom's bond to one of its light atoms can be several times too low. The layer serves as the surface. Its atoms stay near their places in the lowest arrangement found in which all touch the slab, and none of the slab's moves by over about 1.8 Å. Each energy is taken against that layer alone. Whatever the equation names is added to the whole layer. Whether such a layer would form, or last at a process's temperature, isn't tested here. Each reactant and product is at its lowest found, in a cell of its own with the whole layer. But MoO2Cl2* was sought by landing the free molecule, so a lower form may lie behind a barrier. A path may pass through such a form, and the values still count from the given one.", "the_layer_alone_in_rev-vdW-DF2": {"copies_by_their_bonds": {"B to 3 Mo": 22, "B to 4 Mo": 4}, "contacts_of_bonding_length_between_copies": {"B–B": 40}}, "search": "The learned potential PET-MAD began 18 scans and 40 guesses with the bonds half made, and refined the lowest. DFT tried 4 of its lowest paths, and a lower one may exist. Moves between sites are taken to be faster than the step.", "known_errors": ["Against 15 barriers of small molecules on Ru, Rh, Ir and NiAl, derived from measurements (three are those of functionals that match molecular beams, one of them RPBE), the mean absolute error was 0.41 eV (46% of the mean size) in rev-vdW-DF2, 0.50 (55%) in r²SCAN+rVV10, 0.35 (39%) in optB88-vdW and 0.16 (18%) in RPBE. On average rev-vdW-DF2 put the 7 from the gas 0.56 eV (77%) too low, the 5 splittings on the surface 0.29 eV (31%) too low and the 3 recombinations 0.28 eV (22%) too high. In rev-vdW-DF2, 29 differences between them of over 0.2 eV (0.87 on average) were 58% off, and 86% had the right sign. So rev-vdW-DF2 missed our pass mark (0.2 eV and 25%, with differences under 50% off and 85% right in sign). RPBE met it. Trends between faces are barely tested. No measured case had a halogen, a precursor or a large ligand, or was on Mo or a silicide.", "In all 26 whole reactions that were checked against tabulated enthalpies (of metal halides, carbonyls and RuO₄), all four methods put the way from the gaseous precursor to the film too far uphill, by a mean 1.6 to 1.9 eV a molecule (47% to 57% of the mean size). Their spread doesn't show this error, and how it's shared among the steps is unknown.", "That check is of clean faces. Among spectators only two values were checked, water's binding among O on Ru and CO's barrier to burning among O on Rh (with 0.44 of a layer, against the measured 0.5), and the mean absolute error was 0.18 eV (20% of the mean size) in rev-vdW-DF2, 0.33 (37%) in r²SCAN+rVV10, 0.18 (21%) in optB88-vdW and 0.27 (30%) in RPBE. These are too few for a pass.", "A lower arrangement may exist. A fragment that is no step's reactant has seldom had such a start.", "Of 161 random states and tops on covered faces, a search twice as long from another seed found one lower by over 0.1 eV for 29 (18%), by 1.12 eV at most, and only a higher one for 25. It found one for 1 of the 2 that had none.", "In 14 random cases with no spin in the narrower cells, VASP's r²SCAN+rVV10 gave the saddles' heights over their two ends within 0.008 eV of this program's on average (1.0% of their mean size), and 0.04 eV at worst."], "outcome": "The top is a saddle that was converged on DFT's forces, with a negative curvature along its mode. DFT relaxations from its two sides gave the structures before and after it. Those could stop at 0.05 eV/Å, so either may be a shelf and no true minimum.", "top_above_the_reactants_eV": {"covered": {"rev-vdW-DF2": 0.46, "r²SCAN+rVV10": 0.44, "optB88-vdW": 0.45, "RPBE": 0.36, "range": "0.10 eV, 23% of their mean size (0.02 eV without RPBE)"}, "clean": {"rev-vdW-DF2": 0.29, "r²SCAN+rVV10": 0.36, "optB88-vdW": 0.23, "RPBE": 0.07}}, "top_above_the_free_molecule_eV": {"covered": {"rev-vdW-DF2": -1.38, "r²SCAN+rVV10": -1.48, "optB88-vdW": -1.46, "RPBE": -0.12, "range": "1.36 eV, 123% of their mean size (0.10 eV without RPBE)", "signs": "agree"}, "clean": {"rev-vdW-DF2": -4.7, "r²SCAN+rVV10": -5.21, "optB88-vdW": -4.72, "RPBE": -2.8}}, "rise_of_the_top_from_the_clean_face_eV": {"rev-vdW-DF2": 3.32, "r²SCAN+rVV10": 3.73, "optB88-vdW": 3.26, "RPBE": 2.69, "range": "1.04 eV, 32% of their mean size (0.47 eV without RPBE)", "signs": "agree"}, "rates": {"about": "By transition-state theory, at kT/h over the highest in free energy of the top and the two sides, with no tunnelling, diffusion or count of equivalent paths. Where two fragments meet, a constant is per site, and is to be multiplied by both coverages. The adsorbate's atoms vibrate harmonically on a rigid slab, with imaginary modes and those under 50 cm⁻¹ raised to that, which understates the entropy of what is loosely bound. They leave out the layer's own vibrations and the entropy of its arrangements. The products apart have no energy here, so no rise to them is counted.", "°C": [200, 300, 400], "forward": {"rev-vdW-DF2_zero_point_change_to_the_top_eV": 0.0, "rev-vdW-DF2_prefactor_over_the_top_at_300_°C_per_s": "2.1e+12", "log10_rate_constant_per_s": {"rev-vdW-DF2": [7.5, 8.3, 8.9], "r²SCAN+rVV10": [7.7, 8.5, 9.1], "optB88-vdW": [7.5, 8.3, 8.9], "RPBE": [8.6, 9.2, 9.7], "range": [1.1, 0.9, 0.8], "range_without_RPBE": [0.2, 0.2, 0.2]}}, "from_the_gas": {"about": "Of an ideal gas that is trapped at every collision, and then either leaves or takes this step, on 15 sites a nm².", "collisions_per_site_and_s_at_10_Pa": [5700.0, 5200.0, 4800.0], "log10_chance_per_collision": {"rev-vdW-DF2": [0.0, 0.0, 0.0], "r²SCAN+rVV10": [0.0, 0.0, 0.0], "optB88-vdW": [0.0, 0.0, 0.0], "RPBE": [-4.9, -4.9, -4.9], "range": [4.9, 4.9, 4.9], "range_without_RPBE": [0.0, 0.0, 0.0]}}}, "in_rev-vdW-DF2": {"apart": {"MoO2Cl2*": "Mo to 1 B; O to 1 B"}, "along_the_path": {"before": {"eV_against_the_top_on_the_structures_mesh": -0.21, "parting_Mo1–O4_Å": 2.16, "bonded": "Mo to 2 B; O to 2 B"}, "top": {"eV_against_the_top_on_the_structures_mesh": 0.0, "parting_Mo1–O4_Å": 2.78, "bonded": "Mo to 3 B; O to 2 B"}, "after": {"eV_against_the_top_on_the_structures_mesh": -0.36, "parting_Mo1–O4_Å": 4.22, "bonded": "Mo to 3 B; O to 2 B"}}, "at_the_top": {"bonds_to_the_slab_Å": {"Mo1–B(l)": [2.15, 2.69, 2.8], "O4–B(l)": [1.43, 1.45]}, "own_bonds_Å": {"Mo1–Cl2": 2.27, "Mo1–Cl3": 2.25, "Mo1–O5": 1.67}, "bader_charge_e": -1.21, "bader_charges_e": {"Mo1": 1.89, "Cl2": -0.44, "Cl3": -0.42, "O4": -1.57, "O5": -0.68}, "work_function_eV": {"the_layer_alone": 5.95, "with_it": 5.91}, "wavenumbers_cm-1": "44i 32 65 77 94 127 162 209 245 314 393 401 555 698 985", "structure_Å": "Mo1 0.00 0.00 3.74; Cl2 0.67 -1.96 4.66; Cl3 1.66 1.35 4.43; O4 -1.91 -1.83 2.86; O5 -1.45 0.63 4.29; B(l) -1.82 -0.87 1.79; B(l) -0.12 -0.12 1.59; B(l) 0.07 1.66 1.63; B(l) -1.93 -2.78 1.80"}}, "doubts": ["Some of these results are doubtful; see the notes after them."], "notes_on_the_results": {"doubts": ["On PET-MAD 51 of 64 starts of MoO2Cl2* on the clean face broke up, so it may split as it lands. Its state is only the lowest that stayed whole."]}, "run_times": ["a search for a fragment's layers with the learned potential PET-MAD (90 atoms): 1,291 s on 16 vCPUs (AMD EPYC).", "anneals by molecular dynamics, and relaxations with a learned potential, and not DFT (90 atoms): 108 s on one shared H100.", "relaxations with a learned potential, and not DFT (90 atoms): 1 s on one shared H100.", "rev-vdW-DF2 relaxation of a slab in our DFT code, 5 runs (90 atoms): 45 to 331 s each on 16 vCPUs (AMD EPYC, Intel Xeon).", "rev-vdW-DF2 single point on a slab in our DFT code, with a search for lower electronic states, 4 runs (90 to 95 atoms): 34 to 449 s each on 16 vCPUs (AMD EPYC, Intel Xeon).", "a search for a fragment's poses with the learned potential PET-MAD (95 atoms): 442 s on 16 vCPUs (Intel Xeon).", "a search for a step's saddles with the learned potential PET-MAD (95 atoms): 2,547 s on 16 vCPUs (Intel Xeon).", "rev-vdW-DF2 search for a saddle and its ends in our DFT code, with the learned potential PET-MAD choosing the steps (95 atoms): 5,779 s on 16 vCPUs (AMD EPYC).", "r²SCAN+rVV10 single point on a slab in our DFT code, with a search for lower electronic states, 2 runs (90 to 95 atoms): 268 to 515 s each on 16 vCPUs (Intel Xeon).", "optB88-vdW single point on a slab in our DFT code, with a search for lower electronic states, 2 runs (90 to 95 atoms): 79 to 87 s each on 16 vCPUs (Intel Xeon).", "RPBE single point on a slab in our DFT code, with a search for lower electronic states, 2 runs (90 to 95 atoms): 104 to 146 s each on 16 vCPUs (Intel Xeon).", "rev-vdW-DF2 force constants of an adsorbate by finite differences in our DFT code (95 atoms): 1,216 s on 16 vCPUs (Intel Xeon)."]}